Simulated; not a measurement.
{"step": "Ru(cymene)(chd)* → Ru(cymene)* + chd*", "covered_by": "H*, 20 in the cell, or 11.8 a nm²", "abbreviations": {"cymene": "p-cymene, C10H14", "chd": "1,3-cyclohexadiene, C6H8"}, "face": "Ru(10-15)", "about": "Part of a network of reactions for the thermal atomic layer deposition of Ru on itself. The slab was cut from the crystal at rev-vdW-DF2's lattice (a = 2.711, c = 4.276 Å), and is 7.2 Å thick, with its lowest 50% of atoms held. It has narrow (0001) terraces, between steps of both close-packed sorts. In rev-vdW-DF2's tests of this slab with Cl, CO and an adatom, a finer k-mesh than the energies' moved an energy of adsorption by up to 0.01 eV (0.6%), a wider cell (where the site was the same) by 0.01 eV (0.6%), and more held layers by 0.13 eV (7.0%), where the percentages are of those energies' mean size.", "method": "Plane-wave PAW DFT in our DFT code. rev-vdW-DF2 made the structures and vibrations, from starts that learned potentials proposed, and r²SCAN+rVV10, optB88-vdW and RPBE are single points on those structures. optB88-vdW is close kin to rev-vdW-DF2, so their agreement shows little. RPBE has no dispersion, so it binds large fragments too weakly, to the slab and to each other. A star marks what is adsorbed. Energies are electronic, with no zero-point energy unless they say so. PET-MAD ran with D3 dispersion. The slab is Ru100, with its lowest 50 atoms held, in a cell of 1.69 nm² by 25 Å, with a dipole correction. Its k-mesh is 2×2 shifted for structures and 2×2 shifted for energies, which are extrapolated from a Gaussian smearing of 0.2 eV. Each energy had a search for lower electronic states. rev-vdW-DF2's also tested for a magnet, and the other methods have spin only where it found one. In a bond or a structure the slab's atoms are marked (s) and the layer's (l), and z is from the slab's highest atom under the layer alone. Atoms count as bonded within 1.22 times the sum of their covalent radii plus 0.1 Å, and hollows of different stacking aren't told apart. Wavenumbers are with the slab held still, so by the reduced mass the stretch of a bond to one of its atoms is too low, by up to about half where that atom is much the lighter. The layer is held still too, so the stretch of a heavy atom's bond to one of its light atoms can be several times too low. The layer's copies are spectators, and whatever the equation names is added to them. Every structure has that same count, which stay whole on the slab but are arranged anew, and its energy is taken against the layer alone, as its own search arranged it, which needn't be the lowest way. What is added can squeeze the spectators into the rest of a small cell, which can cost more than on a wide face at this coverage. Only a metal atom that is added, bare or in a complex, may bond to spectators, and not if one of its ligands is their like. Any other bond to one counts as another species, and so as another step. Whether such a layer would form, or last at a process's temperature, isn't tested here. Each reactant and product is at its lowest found, in a cell of its own with the whole layer. But Ru(cymene)(chd)* was sought by landing the free molecule, so a lower form may lie behind a barrier. A path may pass through such a form, and the values still count from the given one.", "the_layer_alone_in_rev-vdW-DF2": {"copies_by_their_bonds": {"H to 3 Ru": 10, "H to 2 Ru": 10}}, "search": "The learned potential PET-MAD began 64 scans, tried tops in 128 further arrangements of the spectators, and refined the lowest. Another search began from a low pose of Ru(cymene)(chd)* that DFT had relaxed. DFT tried only the lowest few paths, and a lower one may exist. Moves between sites, of the spectators too, are taken to be faster than the step.", "known_errors": ["Against 15 barriers of small molecules on Ru, Rh, Ir and NiAl, derived from measurements (three are those of functionals that match molecular beams, one of them RPBE), the mean absolute error was 0.41 eV (46% of the mean size) in rev-vdW-DF2, 0.50 (55%) in r²SCAN+rVV10, 0.35 (39%) in optB88-vdW and 0.16 (18%) in RPBE. On average rev-vdW-DF2 put the 7 from the gas 0.56 eV (77%) too low, the 5 splittings on the surface 0.29 eV (31%) too low and the 3 recombinations 0.28 eV (22%) too high. In rev-vdW-DF2, 29 differences between them of over 0.2 eV (0.87 on average) were 58% off, and 86% had the right sign. So rev-vdW-DF2 missed our pass mark (0.2 eV and 25%, with differences under 50% off and 85% right in sign). RPBE met it. Trends between faces are barely tested. No measured case had a halogen, a precursor or a large ligand, or was on Mo or a silicide.", "In all 26 whole reactions that were checked against tabulated enthalpies (of metal halides, carbonyls and RuO₄), all four methods put the way from the gaseous precursor to the film too far uphill, by a mean 1.6 to 1.9 eV a molecule (47% to 57% of the mean size). Their spread doesn't show this error, and how it's shared among the steps is unknown.", "That check is of clean faces. Among spectators only two values were checked, water's binding among O on Ru and CO's barrier to burning among O on Rh (with 0.44 of a layer, against the measured 0.5), and the mean absolute error was 0.18 eV (20% of the mean size) in rev-vdW-DF2, 0.33 (37%) in r²SCAN+rVV10, 0.18 (21%) in optB88-vdW and 0.27 (30%) in RPBE. These are too few for a pass.", "A lower arrangement may exist. A fragment that is no step's reactant has seldom had such a start.", "Of 161 random states and tops on covered faces, a search twice as long from another seed found one lower by over 0.1 eV for 29 (18%), by 1.12 eV at most, and only a higher one for 25. It found one for 1 of the 2 that had none.", "In 14 random cases with no spin in the narrower cells, VASP's r²SCAN+rVV10 gave the saddles' heights over their two ends within 0.008 eV of this program's on average (1.0% of their mean size), and 0.04 eV at worst."], "outcome": "The top is a saddle that was converged on DFT's forces, with a negative curvature along its mode. DFT relaxations from its two sides gave the structures before and after it. Those could stop at 0.05 eV/Å, so either may be a shelf and no true minimum. The Ru–C distance is already 2.64 Å in the minimum before this saddle, which is past what counts as a bond. DFT also followed that first stretch, and its top lies 0.02 eV lower in rev-vdW-DF2.", "top_above_the_reactants_eV": {"covered": {"rev-vdW-DF2": 0.49, "r²SCAN+rVV10": 0.49, "optB88-vdW": 0.47, "RPBE": 0.36, "range": "0.13 eV, 29% of their mean size (0.02 eV without RPBE)"}, "clean": {"rev-vdW-DF2": 0.48, "r²SCAN+rVV10": 0.54, "optB88-vdW": 0.39, "RPBE": 0.23}}, "top_above_the_free_molecule_eV": {"covered": {"rev-vdW-DF2": -3.21, "r²SCAN+rVV10": -3.89, "optB88-vdW": -2.9, "RPBE": 0.66, "range": "4.55 eV, 171% of their mean size (0.99 eV without RPBE)", "signs": "differ, but only by RPBE's"}, "clean": {"rev-vdW-DF2": -5.18, "r²SCAN+rVV10": -5.86, "optB88-vdW": -5.12, "RPBE": -1.82}}, "rise_of_the_top_from_the_clean_face_eV": {"rev-vdW-DF2": 1.97, "r²SCAN+rVV10": 1.97, "optB88-vdW": 2.22, "RPBE": 2.48, "range": "0.51 eV, 24% of their mean size (0.25 eV without RPBE)", "signs": "agree"}, "entrance": "PET-MAD pressed the molecule through the layer onto the slab and lifted it off in several ways, and DFT relaxed only the highest point of the lowest one or two, with the height of its centre held and springs that keep its bonds from stretching far, which can raise it. A point whose layer then moved by over 0.8 Å is passed over, so the easiest way in may be lower. It lay 2.0 Å from the slab, and at -1.24 eV against the free molecule in rev-vdW-DF2. So no clear barrier over the gas was seen, but the potential may hide one further in. In rev-vdW-DF2 it takes 0.9 eV/Å to hold it there, so it's on a steep slope, and the top lies elsewhere. The layer moved by up to 0.6 Å in that relaxation, so a point further in may lie higher.", "rates": {"about": "By transition-state theory, at kT/h over the highest in free energy of the top and the two sides, with no tunnelling, diffusion or count of equivalent paths. Where two fragments meet, a constant is per site, and is to be multiplied by both coverages. The adsorbate's atoms vibrate harmonically on a rigid slab, with imaginary modes and those under 50 cm⁻¹ raised to that, which understates the entropy of what is loosely bound. They leave out the layer's own vibrations and the entropy of its arrangements. The products apart have no energy here, so no rise to them is counted.", "°C": [200, 300, 400], "forward": {"rev-vdW-DF2_zero_point_change_to_the_top_eV": -0.03, "rev-vdW-DF2_prefactor_over_the_top_at_300_°C_per_s": "2.8e+13", "log10_rate_constant_per_s": {"rev-vdW-DF2": [8.5, 9.4, 10.0], "r²SCAN+rVV10": [8.5, 9.4, 10.0], "optB88-vdW": [8.7, 9.6, 10.2], "RPBE": [9.8, 10.5, 11.0], "range": [1.3, 1.1, 1.0], "range_without_RPBE": [0.2, 0.2, 0.2]}}, "from_the_gas": {"about": "Of an ideal gas that is trapped at every collision, and then either leaves or takes this step, on 15 sites a nm². It assumes a free way to where the path begins, which may be a ready hole in the layer, so the real chance may be orders of magnitude lower.", "collisions_per_site_and_s_at_10_Pa": [4500.0, 4100.0, 3800.0], "log10_chance_per_collision_if_the_way_in_is_free": {"rev-vdW-DF2": [0.0, 0.0, 0.0], "r²SCAN+rVV10": [0.0, 0.0, 0.0], "optB88-vdW": [0.0, 0.0, 0.0], "RPBE": [-13.0, -11.8, -11.0], "range": [13.0, 11.8, 11.0], "range_without_RPBE": [0.0, 0.0, 0.0]}}}, "in_rev-vdW-DF2": {"apart": {"Ru(cymene)(chd)*": "Ru to 5 Ru; C to 1 Ru (×8); C to 2 Ru"}, "along_the_path": {"before": {"eV_against_the_top_on_the_structures_mesh": -0.02, "parting_Ru1–C38_Å": 2.64, "bonded": "Ru to 5 Ru; C to 1 Ru (×7); C to 2 Ru"}, "top": {"eV_against_the_top_on_the_structures_mesh": 0.0, "parting_Ru1–C38_Å": 2.88, "bonded": "Ru to 5 Ru; C to 1 Ru (×7); C to 2 Ru"}, "after": {"eV_against_the_top_on_the_structures_mesh": -0.36, "parting_Ru1–C38_Å": 3.59, "bonded": "Ru to 5 Ru; C to 1 Ru (×7); C to 2 Ru"}}, "at_the_top": {"bonds_to_the_slab_Å": {"Ru1–Ru(s)": [2.52, 2.55, 2.55, 2.62, 2.67], "C6–Ru(s)": [2.19], "C9–Ru(s)": [2.18], "C11–Ru(s)": [2.47], "C24–Ru(s)": [2.38], "C26–Ru(s)": [2.25, 2.46], "C28–Ru(s)": [2.13], "C30–Ru(s)": [2.28], "C38–Ru(s)": [2.41]}, "own_bonds_Å": {"C2–C6": 1.5, "C6–C7": 1.44, "C7–C9": 1.45, "C9–C11": 1.43, "C11–C12": 1.52, "C12–C14": 1.53, "C12–C18": 1.54, "Ru1–C22": 2.12, "C11–C22": 1.44, "C6–C24": 1.44, "C22–C24": 1.45, "C26–C28": 1.43, "C28–C30": 1.44, "C30–C32": 1.52, "C32–C35": 1.54, "C26–C38": 1.46, "C35–C38": 1.54}, "bader_charge_e": -0.46, "bader_charges_e": {"Ru1": 0.18, "C2": 0.03, "C6": -0.07, "C7": -0.12, "C9": -0.11, "C11": -0.07, "C12": 0.07, "C14": 0.01, "C18": 0.03, "C22": -0.14, "C24": -0.12, "C26": -0.18, "C28": -0.1, "C30": -0.16, "C32": 0.05, "C35": 0.03, "C38": -0.15}, "work_function_eV": {"the_layer_alone": 5.53, "with_it": 3.95}, "wavenumbers_cm-1": "44i 51 69 74 83 91 98 100 139 151 155 175 190 197 197 209 226 241 247 264 269 298 302 313 342 352 423 445 479 492 505 511 527 548 566 641 668 699 740 746 772 783 797 809 832 841 872 872 876 888 904 934 940 941 961 983 989 999 1013 1043 1045 1071 1085 1095 1114 1118 1151 1171 1181 1197 1231 1234 1264 1265 1281 1305 1311 1327 1334 1344 1354 1355 1363 1386 1397 1405 1414 1415 1422 1431 1433 1435 1441 1446 1452 2813 2822 2854 2879 2885 2899 2909 2913 2934 2963 2966 2967 2972 2991 2997 2998 3001 3013 3030 3057 3069 3071", "to_the_nearest_spectators_Å": ["H27–H(l) 2.12", "H8–H(l) 2.35", "H13–H(l) 2.40"], "structure_Å": "Ru1 0.00 0.00 0.53; C2 4.48 -0.39 2.55; H3 5.39 -0.03 2.05; H4 4.46 -1.49 2.48; H5 4.54 -0.11 3.61; C6 3.24 0.22 1.95; C7 3.24 1.62 1.60; H8 4.22 2.12 1.56; C9 2.08 2.45 1.83; H10 2.25 3.52 2.00; C11 0.84 1.87 2.25; C12 -0.21 2.78 2.85; H13 -0.19 3.73 2.27; C14 -1.63 2.23 2.78; H15 -2.35 3.00 3.09; H16 -1.77 1.37 3.45; H17 -1.89 1.93 1.76; C18 0.18 3.12 4.30; H19 -0.54 3.82 4.74; H20 0.19 2.21 4.93; H21 1.18 3.58 4.36; C22 0.78 0.44 2.46; H23 0.03 0.06 3.16; C24 1.95 -0.37 2.18; H25 1.94 -1.41 2.53; C26 -3.44 -2.06 1.90; H27 -4.21 -1.29 2.12; C28 -3.80 -3.44 2.12; H29 -4.83 -3.71 2.33; C30 -2.72 -4.39 2.04; H31 -3.03 -5.43 2.25; C32 -1.41 -3.98 2.69; H33 -1.57 -4.02 3.79; H34 -0.62 -4.70 2.46; C35 -0.95 -2.56 2.30; H36 -0.55 -2.06 3.20; H37 -0.10 -2.64 1.59; C38 -2.05 -1.66 1.70; H39 -1.91 -0.59 1.96; Ru(s) -0.72 1.17 -1.58; Ru(s) 0.65 -1.29 -1.56; Ru(s) -1.96 -1.11 -0.64; Ru(s) 1.26 2.19 -0.17; Ru(s) 2.59 -0.18 -0.10; Ru(s) -4.49 -0.92 0.00; Ru(s) -3.20 -3.35 0.07; H(l) -5.38 0.18 1.15; H(l) 5.51 2.86 -0.26; H(l) -0.87 5.67 1.03"}}, "notes": ["In RPBE the reactant lies above the free molecule at this structure, so barriers and rates from that state mean little there."], "doubts": ["Some of these results are doubtful; see the notes after them."], "notes_on_the_results": {"doubts": ["Ru(cymene)(chd)* has a ring that lies on the surface, and holds its Ru by only one carbon, so it's well on the way to splitting.", "In rev-vdW-DF2 1 of 7 starts of Ru(cymene)(chd)* didn't stay as they were. The lowest of those became Ru(chd)* + cymene*, 0.11 eV above the given state, which may be short-lived.", "On PET-MAD 19 of 56 starts of Ru(cymene)(chd)* broke up, so it may split where it reaches the slab, as most of those starts put it in a ready hole in the layer. Its state is only the lowest that stayed whole.", "Ru(cymene)(chd)* on the clean face has a ring that lies on the slab, and holds its Ru by only one carbon, so it's well on the way to splitting."]}, "run_times": ["a search for a fragment's layers with the learned potential PET-MAD (140 atoms): 1,670 s on 16 vCPUs (AMD EPYC).", "anneals by molecular dynamics, and relaxations with a learned potential, and not DFT (120 atoms): 63 s on one shared H100.", "relaxations with a learned potential, and not DFT (120 atoms): 1 s on one shared H100.", "rev-vdW-DF2 relaxation of a slab in our DFT code, 4 runs (120 atoms): 158 to 213 s each on 16 vCPUs (AMD EPYC).", "rev-vdW-DF2 single point on a slab in our DFT code, with a search for lower electronic states, 4 runs (120 to 159 atoms): 68 to 856 s each on 16 vCPUs (AMD EPYC, Intel Xeon).", "a search for a fragment's poses with the learned potential PET-MAD (139 atoms): 2,611 s on 16 vCPUs (AMD EPYC).", "a search for a step's saddles with the learned potential PET-MAD, 3 runs (139 to 159 atoms): 2,301 to 13,845 s each on 16 vCPUs (AMD EPYC, Intel Xeon).", "a search for a fragment's poses among spectators with the learned potential PET-MAD (159 atoms): 1,875 s on 16 vCPUs (AMD EPYC).", "rev-vdW-DF2 search for a saddle and its ends in our DFT code, with the learned potential PET-MAD choosing the steps, 3 runs (159 atoms): 1,709 to 5,865 s each on 16 vCPUs (AMD EPYC, Intel Xeon).", "r²SCAN+rVV10 single point on a slab in our DFT code, with a search for lower electronic states, 2 runs (120 to 159 atoms): 395 to 686 s each on 16 vCPUs (AMD EPYC, Intel Xeon).", "optB88-vdW single point on a slab in our DFT code, with a search for lower electronic states, 2 runs (120 to 159 atoms): 85 to 115 s each on 16 vCPUs (AMD EPYC, Intel Xeon).", "RPBE single point on a slab in our DFT code, with a search for lower electronic states, 2 runs (120 to 159 atoms): 63 s each on 16 vCPUs (AMD EPYC).", "rev-vdW-DF2 force constants of an adsorbate by finite differences in our DFT code, 7 runs (159 atoms): 1,800 to 3,278 s each on 16 vCPUs (Intel Xeon)."]}